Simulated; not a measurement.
{"formula": "CaIrAsO6", "space_group": "P-31c", "property": "magnetic ordering temperature, exchange couplings and magnons", "method": {"name": "r²SCAN fit to collinear orders' energies, with a classical Monte Carlo", "program": "The DFT code and UppASD 6.0.2", "known_error": "On insulators in our tests, it came within a quarter of the measured ordering temperature for 8 of 17, and was mostly too high."}, "notes": ["These values belong to the calculated collinear order, which may well not be the real one, and another order would have others.", "The couplings are from the energies of collinear orders, with the relaxed crystal held. 10 runs were made, in cells of up to 36 atoms. The k-meshes have 48 to 108 points.", "The Curie–Weiss temperature is much rougher than an ordering temperature, and can have the wrong sign where couplings compete.", "A coupling's neighbours are the number of such pairs that an atom of its first site has, on average.", "With the same couplings, quantum spins S would have mean-field and Curie–Weiss temperatures (S + 1)/S times as large as these classical ones.", "The values leave out spin–orbit coupling.", "The remaining notes are on the crystal's structure and ground state.", "With spin–orbit coupling a gap in r²SCAN is usually too narrow, so it needn't be nearer the real one than the gap without.", "The magnetic orders were compared without spin–orbit coupling, which is strong on Ir, and can change which is lowest.", "r²SCAN can choose the wrong magnetic order, or give one to a crystal that really has none."], "caution": "Some of these results are doubtful; see the notes after them.", "structure": {"cell": {"a": 5.041, "c": 10.016}, "sites": [["Ca", "2b", 0, 0, 0], ["Ir", "2c", "1/3", "2/3", 0.25], ["As", "2d", "2/3", "1/3", 0.25], ["O", "12i", 0.017, 0.3803, 0.6464]], "relaxed_in": "r²SCAN", "starting_structure": "a calculated one from the Alexandria database"}, "values": {"neel_temperature_K": 70, "mean_field_temperature_K": 134, "curie_weiss_temperature_K": 132, "model_keeps_the_order": true, "magnon_bandwidth_meV": 52, "mean_spins_with_what_they_induce_μB": {"Ir": 2.0}, "chief_couplings": [{"pair": "Ir–Ir", "distance_Å": 5.04, "neighbours": 6, "spins": "parallel", "J_meV": 5.72}, {"pair": "Ir–Ir", "distance_Å": 7.68, "neighbours": 6, "spins": "opposed", "J_meV": -0.03}]}, "ground_state": {"method": "r²SCAN", "program": "dft", "energy_above_hull_meV_per_atom": 50, "magnetic_order": "antiferromagnetic", "kind_of_order_is_decided_in_this_method": false}, "notes_on_the_results": {"notes": ["They are fitted to E = −Σ J e·e over pairs of unit vectors, so a positive J favours parallel spins. There are 3 couplings, out to 7.7 Å, which take in those of longer bonds. Of the couplings, 1 is too small to tell from none, and taken as none. The fit misses the energies by 0.09 meV per spin, where those energies span 23 meV per spin.", "All of one atom's couplings add up to: Ir +34.5 meV. In such a sum each counts as positive where it favours this order. In the model, parallel spins lie 0.20 meV per spin above this order, with the structure held.", "In the model this order is stable against every small turn, so no spiral, canting or other order lies lower.", "In one direction its order has next to no stiffness, since its layers or chains are hardly coupled or since couplings cancel, and a lone layer or chain of such spins never quite orders. So the Monte Carlo's figure is only an estimate: the temperature at which the order spreads across the finite sample that was simulated, or across one of its layers. Whether and where the real crystal orders would depend on its anisotropy and on quantum fluctuations, which are left out.", "The magnons are from linear spin-wave theory without anisotropy, and a softer mode lies below the long waves, so no speed is given for them.", "The remaining notes are on the crystal's structure and ground state.", "The magnetic order is undecided, since the lowest states are too close to rank with confidence.", "Without a U, the gap in r²SCAN of a compound with moments on an open d shell can be several times too narrow.", "By the formula's charges, its Ir has four 5d electrons, and in an octahedron spin–orbit coupling usually leaves such an ion with no moment (J = 0). So the real crystal may well have no moments on Ir, and no order of them. In our tests K₂OsBr₆ and Ba₂YIrO₆ kept their moments even with the coupling, though both are really non-magnetic (Warzanowski et al., doi:10.1103/PhysRevB.108.125120, 2023; and Hammerath et al., arXiv:1707.06027, 2017)."]}, "run_times": {"this_property": ["r²SCAN single point, 2 runs (18 atoms, 108 k-points, spin-polarised): 22 to 33 s each on 4 vCPUs (AMD EPYC).", "r²SCAN single point, 8 runs (36 atoms, spin-polarised): from 9 s (48 k-points) to 44 s (54 k-points) on 16 vCPUs (AMD EPYC), summing to 2.7 min.", "UppASD, classical Heisenberg Monte Carlo temperature scan with the model's ground state and spin waves (2 spins and 12 couplings per cell, supercells of some thousands of spins): 28 s on 16 vCPUs (AMD EPYC).", "Together these used 54 vCPU-minutes."]}}